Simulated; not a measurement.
{"material": "amorphous Si₀.₈Hf₀.₂O₂ on InAs", "family": "amorphous insulators on silicon, germanium and other cubic channels", "design": {"channel": "InAs", "host": "Si", "guest": "Hf", "share": 0.2, "nitrogen": 0}, "what": "one cell of amorphous Si₀.₈Hf₀.₂O₂", "formula": "Hf7O70Si28", "method": "Quenched from the melt with the learned potential PET-MAD, which also gave the vibrations, and relaxed with its cell in r²SCAN (our DFT code). The gap with vibrations is from one snapshot, so its difference from the gap at rest is noisy. A gap is at Γ. It passes over one filled level for every 20 anions, and up to as many empty ones that are spread over fewer than ten atoms. The optical permittivity is from r²SCAN in VASP.", "check_against_measurements": {"summary": "This method failed its check, against internal photoemission from one group on 12 channels and photoemission from seven groups on silicon. Between channels, a change in the insulator's conduction edge over the channel's valence edge was 0.68 eV off (root mean square), where 0.5 was allowed and predicting no change gives 0.70. A change of insulator was 0.69 eV off for electrons, against 0.64, and 0.87 for holes, against 0.92. Without silica, both were about twice as far off as predicting no change. Against internal photoemission, the conduction edges of insulators other than silica lay 0.5 eV too low on silicon, on average, and 0.5 eV too high on germanium. Barriers for holes were 0.7 eV too high on average, and Al₂O₃'s and HfO₂'s on silicon 0.9 to 2.3 eV too high. Nine of the alloy channels weren't compared, SiGe among them. The channel's gap, which the barrier for electrons subtracts, is unchecked, as are the density, the permittivity and the bonds.", "properties": {}}, "caveats": ["By our own rule, a cell is partly crystallised if its cations' strongest Bragg peak is over half a perfect crystal's. Glassy ones have 0.15 to 0.4 of it, and some lie between.", "The hybrid's gaps of these glasses can miss those of real films by about 2 eV either way. Silica's is 9.9 eV against a measured 8.9 (Afanas'ev and Stesmans, 2000)."], "quench_ps": 13.8, "partly_crystallised": false, "density_g_cm3": 3.266, "optical_permittivity_zz": 2.364, "gap_ev": {"r2scan": 5.84, "hse06": 6.98, "dielectric_dependent_pbe0": 8.987, "dielectric_dependent_pbe0_with_vibrations": 9.747}, "cations": {"Hf": {"anions_around": 5.0, "median_bond_angstrom": 1.994}, "Si": {"anions_around": 4.0, "median_bond_angstrom": 1.621}}, "largest_force_left_ev_angstrom": 0.02, "structure_from_learned_potential": {"lattice_angstrom": [[11.746, 0.0, 0.0], [0.0, 11.746, 0.0], [0.0, 0.0, 11.746]], "sites_fractional": [["O", 0.1219, 0.3254, 0.7664], ["O", 0.057, 0.1758, 0.3799], ["O", 0.0345, 0.3042, 0.9896], ["O", 0.3382, 0.8191, 0.79], ["O", 0.9312, 0.2869, 0.52], ["O", 0.6146, 0.4694, 0.4669], ["Si", 0.4888, 0.418, 0.4934], ["Si", 0.9121, 0.4148, 0.4665], ["Si", 0.7331, 0.6586, 0.2742], ["Si", 0.4591, 0.0097, 0.993], ["Si", 0.0826, 0.7096, 0.9425], ["Hf", 0.0636, 0.6645, 0.4737], ["Si", 0.7188, 0.0808, 0.3354], ["O", 0.183, 0.0261, 0.4831], ["O", 0.1875, 0.2292, 0.5617], ["O", 0.9004, 0.9709, 0.8785], ["Si", 0.3535, 0.2294, 0.8771], ["O", 0.8376, 0.1537, 0.7343], ["O", 0.4473, 0.0005, 0.6932], ["Si", 0.4591, 0.8892, 0.7723], ["O", 0.8233, 0.7475, 0.216], ["O", 0.3253, 0.2299, 0.7358], ["Si", 0.9431, 0.1651, 0.4562], ["Hf", 0.2947, 0.674, 0.0686], ["O", 0.0185, 0.4996, 0.4478], ["O", 0.6749, 0.6299, 0.6181], ["O", 0.3461, 0.6067, 0.7161], ["O", 0.7645, 0.6325, 0.4077], ["O", 0.7555, 0.5392, 0.2056], ["O", 0.0365, 0.9769, 0.061], ["Si", 0.8998, 0.2816, 0.0142], ["Si", 0.9131, 0.0099, 0.0092], ["O", 0.8352, 0.1324, 0.3803], ["Si", 0.6494, 0.7662, 0.6411], ["O", 0.8209, 0.9324, 0.0799], ["O", 0.2282, 0.9392, 0.2464], ["O", 0.2141, 0.6343, 0.5335], ["O", 0.4435, 0.353, 0.3787], ["Si", 0.7178, 0.2187, 0.737], ["O", 0.4565, 0.1884, 0.2306], ["O", 0.0604, 0.8389, 0.4657], ["O", 0.7358, 0.3559, 0.7198], ["O", 0.4352, 0.1422, 0.4616], ["Si", 0.112, 0.2558, 0.8877], ["O", 0.1987, 0.5536, 0.1321], ["O", 0.6124, 0.8195, 0.5214], ["O", 0.9734, 0.667, 0.611], ["Hf", 0.9671, 0.0483, 0.7501], ["O", 0.8194, 0.5519, 0.8116], ["O", 0.9825, 0.4994, 0.2072], ["Hf", 0.4753, 0.1572, 0.6202], ["O", 0.9923, 0.7544, 0.8537], ["O", 0.6161, 0.7303, 0.2782], ["Si", 0.3232, 0.686, 0.8237], ["O", 0.6777, 0.1628, 0.2339], ["O", 0.823, 0.4781, 0.5506], ["O", 0.8438, 0.3444, 0.9068], ["O", 0.5461, 0.791, 0.7274], ["O", 0.0748, 0.1313, 0.8449], ["O", 0.6439, 0.2122, 0.8587], ["Si", 0.3044, 0.5525, 0.5966], ["O", 0.0749, 0.7025, 0.247], ["O", 0.8798, 0.1452, 0.0231], ["O", 0.3928, 0.1065, 0.9199], ["O", 0.4122, 0.5317, 0.5152], ["O", 0.4805, 0.3298, 0.5972], ["Si", 0.4047, 0.2227, 0.354], ["Si", 0.2191, 0.3062, 0.6702], ["Si", 0.7148, 0.5518, 0.5107], ["Si", 0.7635, 0.4297, 0.8339], ["O", 0.4511, 0.3226, 0.8965], ["O", 0.4463, 0.9285, 0.3034], ["Hf", 0.0904, 0.8745, 0.1854], ["Si", 0.857, 0.4437, 0.219], ["O", 0.5062, 0.922, 0.8995], ["Si", 0.0672, 0.5933, 0.1586], ["O", 0.9682, 0.0568, 0.5434], ["Si", 0.8344, 0.8839, 0.207], ["O", 0.0723, 0.9345, 0.6727], ["O", 0.6279, 0.0382, 0.4248], ["O", 0.2504, 0.4298, 0.6261], ["Hf", 0.5886, 0.8762, 0.3696], ["O", 0.1606, 0.7851, 0.0369], ["O", 0.2674, 0.2059, 0.3475], ["Si", 0.3539, 0.8974, 0.2094], ["O", 0.7326, 0.9463, 0.28], ["O", 0.3752, 0.9457, 0.081], ["O", 0.638, 0.1622, 0.6417], ["O", 0.3533, 0.7589, 0.1944], ["O", 0.9516, 0.9201, 0.2659], ["O", 0.0163, 0.6271, 0.0317], ["Si", 0.076, 0.9542, 0.5372], ["O", 0.5578, 0.0661, 0.0704], ["O", 0.1938, 0.6553, 0.8765], ["O", 0.2387, 0.2622, 0.9415], ["Si", 0.5843, 0.3137, 0.9336], ["Si", 0.5689, 0.1774, 0.1514], ["Hf", 0.8818, 0.6918, 0.7434], ["O", 0.5887, 0.2853, 0.0687], ["O", 0.6446, 0.4349, 0.9072], ["O", 0.7688, 0.8073, 0.6981], ["O", 0.3975, 0.6567, 0.9372], ["O", 0.8493, 0.3899, 0.3449], ["O", 0.8506, 0.3423, 0.1271], ["Si", 0.1797, 0.1585, 0.4413]]}, "structure_after_r2scan": {"lattice_angstrom": [[12.157, 0.065, 0.087], [0.065, 11.425, 0.063], [0.087, 0.063, 11.554]], "sites_fractional": [["O", 0.137, 0.3499, 0.7641], ["O", 0.0542, 0.1821, 0.3763], ["O", 0.0349, 0.3229, 0.9815], ["O", 0.3455, 0.8128, 0.7943], ["O", 0.9258, 0.2834, 0.525], ["O", 0.6169, 0.4618, 0.4586], ["Si", 0.4924, 0.4215, 0.4923], ["Si", 0.9061, 0.4144, 0.4696], ["Si", 0.7348, 0.663, 0.2718], ["Si", 0.458, 0.0113, 0.001], ["Si", 0.0864, 0.7092, 0.9504], ["Hf", 0.0676, 0.6588, 0.4673], ["Si", 0.7178, 0.0909, 0.3328], ["O", 0.1764, 0.0249, 0.4777], ["O", 0.1739, 0.2252, 0.5666], ["O", 0.9194, 0.9682, 0.8773], ["Si", 0.3526, 0.2353, 0.8761], ["O", 0.8301, 0.1437, 0.7364], ["O", 0.4493, 0.9996, 0.6999], ["Si", 0.4622, 0.8844, 0.7794], ["O", 0.8293, 0.7508, 0.2213], ["O", 0.325, 0.2303, 0.7327], ["Si", 0.9406, 0.1651, 0.4505], ["Hf", 0.2906, 0.6588, 0.0715], ["O", 0.0127, 0.4945, 0.4497], ["O", 0.6572, 0.6215, 0.6159], ["O", 0.3317, 0.599, 0.713], ["O", 0.7577, 0.6342, 0.4077], ["O", 0.7589, 0.5415, 0.2014], ["O", 0.0428, 0.9707, 0.0668], ["Si", 0.9066, 0.2877, 0.0084], ["Si", 0.9269, 0.0083, 0.01], ["O", 0.8334, 0.1369, 0.3768], ["Si", 0.6491, 0.7617, 0.6418], ["O", 0.8309, 0.9369, 0.0803], ["O", 0.2279, 0.9301, 0.2554], ["O", 0.2177, 0.6323, 0.5182], ["O", 0.4383, 0.3567, 0.3813], ["Si", 0.714, 0.2118, 0.7351], ["O", 0.4553, 0.1877, 0.2357], ["O", 0.0615, 0.8373, 0.4546], ["O", 0.7343, 0.3519, 0.7151], ["O", 0.4247, 0.1404, 0.4679], ["Si", 0.1164, 0.2717, 0.8827], ["O", 0.1935, 0.5415, 0.1434], ["O", 0.6151, 0.8245, 0.5218], ["O", 0.981, 0.6678, 0.6108], ["Hf", 0.9702, 0.0559, 0.745], ["O", 0.8197, 0.5532, 0.8045], ["O", 0.98, 0.4918, 0.2131], ["Hf", 0.48, 0.1566, 0.6223], ["O", 0.0002, 0.7508, 0.8576], ["O", 0.6223, 0.7386, 0.2704], ["Si", 0.3229, 0.6767, 0.8259], ["O", 0.6752, 0.1752, 0.2298], ["O", 0.8181, 0.4807, 0.5527], ["O", 0.8423, 0.3432, 0.9012], ["O", 0.5518, 0.7888, 0.7339], ["O", 0.0733, 0.15, 0.8314], ["O", 0.6369, 0.2107, 0.8569], ["Si", 0.3084, 0.5535, 0.584], ["O", 0.0721, 0.6925, 0.2626], ["O", 0.899, 0.1475, 0.0198], ["O", 0.3952, 0.1124, 0.9262], ["O", 0.4232, 0.5434, 0.5131], ["O", 0.4874, 0.3326, 0.6004], ["Si", 0.3982, 0.2241, 0.3581], ["Si", 0.2233, 0.3081, 0.6639], ["Si", 0.7087, 0.5478, 0.5091], ["Si", 0.7618, 0.4294, 0.8281], ["O", 0.4491, 0.3299, 0.8879], ["O", 0.4408, 0.9164, 0.313], ["Hf", 0.0903, 0.8712, 0.2009], ["Si", 0.8559, 0.4428, 0.2194], ["O", 0.5023, 0.9174, 0.9092], ["Si", 0.0669, 0.5844, 0.1677], ["O", 0.966, 0.0524, 0.5371], ["Si", 0.8388, 0.8907, 0.2115], ["O", 0.0688, 0.9311, 0.6703], ["O", 0.6223, 0.0509, 0.4186], ["O", 0.2646, 0.4211, 0.5967], ["Hf", 0.5883, 0.8824, 0.3683], ["O", 0.1607, 0.7793, 0.0511], ["O", 0.2645, 0.2122, 0.3502], ["Si", 0.3511, 0.89, 0.2171], ["O", 0.735, 0.9532, 0.2804], ["O", 0.3736, 0.952, 0.0918], ["O", 0.6385, 0.1542, 0.6388], ["O", 0.3513, 0.7493, 0.1926], ["O", 0.9504, 0.9273, 0.2722], ["O", 0.02, 0.6242, 0.04], ["Si", 0.0734, 0.9513, 0.5325], ["O", 0.5567, 0.065, 0.0757], ["O", 0.1979, 0.6546, 0.887], ["O", 0.2381, 0.2667, 0.9399], ["Si", 0.578, 0.3185, 0.9278], ["Si", 0.5645, 0.182, 0.1535], ["Hf", 0.8908, 0.695, 0.7443], ["O", 0.5742, 0.2926, 0.0662], ["O", 0.645, 0.4381, 0.9014], ["O", 0.7689, 0.7969, 0.6918], ["O", 0.3929, 0.6357, 0.938], ["O", 0.8445, 0.3882, 0.3479], ["O", 0.8524, 0.3423, 0.124], ["Si", 0.1729, 0.1622, 0.4395]]}, "run_times": ["r²SCAN and HSE06 on the channel's crystal in our DFT code (8 atoms): 52 s on 16 vCPUs (AMD EPYC).", "melt, quench and vibrations of the glass with PET-MAD, 6 runs (105 atoms): 878 to 936 s each on 4 vCPUs (Intel Xeon).", "r²SCAN relaxation of the glass in our DFT code, 6 runs (105 atoms): 92 to 231 s each on 16 vCPUs (AMD EPYC, Intel Xeon).", "levels of the glass in our DFT code, once with HSE06 and twice with dielectric-dependent PBE0, 6 runs (105 atoms): 227 to 608 s each on 16 vCPUs (AMD EPYC, Intel Xeon).", "melt and quench of the insulator on the channel with PET-MAD, 10 runs (265 atoms): 1,218 to 4,780 s each on 16 vCPUs (AMD EPYC).", "r²SCAN relaxation of the stack in our DFT code, 10 runs (265 atoms): 267 to 689 s each on 16 vCPUs (AMD EPYC, Intel Xeon)."]}